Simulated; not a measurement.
{"formula": "Sc2RuP", "space_group": "Amm2", "property": "electric field gradients and quadrupole couplings", "method": {"name": "r²SCAN", "program": "dft", "known_error": "In our tests on 74 crystals, 83 quadrupole couplings of various elements lay typically 10% from the measured ones, and within 25% four times in five, though small ones can be far off."}, "notes": ["The gradients are for atoms at rest. Vzz is the tensor's principal value of largest size. A coupling is the size of eQVzz/h, for the isotope's tabulated quadrupole moment Q (Stone, IAEA, INDC(NDS)-0833, 2021). A site's number counts its element's sites in the structure's order."], "caution": "Some of these results are doubtful; see the notes after them.", "structure": {"cell": {"a": 3.787, "b": 3.724, "c": 9.941}, "sites": [["Sc", "2a", 0, 0, 0], ["Sc", "2b", 0.5, 0, 0.2816], ["Ru", "2a", 0, 0, 0.7159], ["P", "2b", 0.5, 0, 0.5634]], "relaxed_in": "r²SCAN", "starting_structure": "a calculated one from the Alexandria database"}, "values": {"sites": {"Sc1": {"Vzz_1e21_V_per_m2": -2.67, "asymmetry": 0.27, "Vzz_axis": "along c (towards a neighbouring Ru)", "isotope": "45Sc", "quadrupole_coupling_size_MHz": 14.2, "highest_NQR_line_MHz": 3.02}, "Sc2": {"Vzz_1e21_V_per_m2": 1.9, "asymmetry": 0.77, "Vzz_axis": "along c (towards a neighbouring P)", "isotope": "45Sc", "quadrupole_coupling_size_MHz": 10.1, "highest_NQR_line_MHz": 2.02}, "Ru": {"Vzz_1e21_V_per_m2": 5.82, "asymmetry": 0.95, "isotope": "101Ru", "quadrupole_coupling_size_MHz": 64.8, "highest_NQR_line_MHz": 17.3}, "P": {"Vzz_1e21_V_per_m2": -2.25, "asymmetry": 0.01}}}, "ground_state": {"method": "r²SCAN", "program": "dft", "energy_above_hull_meV_per_atom": 121, "magnetic_order": "none"}, "notes_on_the_results": {"notes": ["At Ru and P, a coarser mesh of k-points may change the gradient by up to a quarter, or by 0.04 × 10²¹ V/m² where it is small.", "Where the asymmetry is near 1, Vzz's sign and axis say little."]}, "run_times": {"this_property": ["r²SCAN single point with electric field gradients, 2 runs (4 atoms): 16 s (5,760 k-points) and 35 s (14,400 k-points) on 16 vCPUs (Intel Xeon)."]}}